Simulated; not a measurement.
{"formula": "LiCaUS4", "space_group": "Imma", "property": "refractive index and optical absorption", "method": {"name": "r²SCAN+rVV10 by independent particles, moved to HSE06's gap, without excitons, local fields, phonons or spin–orbit coupling", "program": "dft", "known_error": "We have no test on magnets, and in our tests on 54 other crystals with direct gaps over 1.2 eV, it missed the refractive index measured below the gap by 3% on average."}, "notes": ["Spin–orbit coupling, which is left out, splits a partly filled f shell, and may change the gap and this spectrum markedly.", "The onsets share the error of HSE06's gap. We have no test on such magnets, and in our tests on four magnetic dioxides of actinides HSE06 missed the measured gap by 0.3 eV on average.", "The remaining notes are on the crystal's structure and ground state.", "A partly filled 5f shell has several states in r²SCAN, and a calculation can end in one that is up to 0.1 eV per atom above the lowest, with another gap and another ranking of the magnetic orders.", "The ground state's moments on uranium are the spins alone, without the orbital moments that spin–orbit coupling brings. The real moments on uranium, and their order, may be quite different, or they may vanish.", "r²SCAN puts the filled 5f levels of uranium too high and the empty ones too low, so the real gap may be much wider than r²SCAN's.", "With spin–orbit coupling a gap in r²SCAN+rVV10 is usually too narrow, so it needn't be nearer the real one than the gap without.", "r²SCAN+rVV10 can choose the wrong magnetic order, or give one to a crystal that really has none."], "caution": "Some of these results are doubtful; see the notes after them.", "values": {"refractive_index_at_long_wavelengths": 2.24, "electronic_permittivity": 5.02, "refractive_index_at_589_nm": 2.37, "refractive_index_at_589_nm_by_polarisation": {"along a": 2.21, "along b": 2.44, "along c": 2.46}, "birefringence_at_long_wavelengths": 0.208, "birefringence_at_589_nm": 0.255, "abbe_number": null, "onset_of_direct_absorption_at_1_per_μm_eV": 2.97, "onset_above_band_gap_eV": 0.6, "onset_of_direct_absorption_at_10_per_μm_eV": 3.41, "direct_absorption_at_589_nm_per_μm": 0, "efficiency_of_an_ideal_solar_cell_0.5_μm_thick_by_direct_absorption_percent": 4.6}, "structure": {"cell": {"a": 7.817, "b": 8.06, "c": 11.057}, "sites": [["Li", "4e", 0, 0.25, 0.645], ["Ca", "4c", 0.25, 0.25, 0.25], ["U", "4a", 0, 0, 0], ["S", "8h", 0, 0.0051, 0.2305], ["S", "8i", 0.2257, 0.25, 0.9959]], "relaxed_in": "r²SCAN+rVV10", "starting_structure": "a calculated one from the Alexandria database"}, "ground_state": {"method": "r²SCAN+rVV10", "program": "dft", "energy_above_hull_meV_per_atom": 61, "magnetic_order": "antiferromagnetic"}, "notes_on_the_results": {"notes": ["Every transition is moved up by 1.26 eV, which makes the least direct gap 2.42 eV, as in HSE06. The band gap in HSE06 is 2.37 eV, and without phonons nothing is absorbed between the two.", "The transition across r²SCAN+rVV10's least direct gap is forbidden or nearly so: its Kane energy 2|p|²/m is under 0.01 eV. The first transition at that point whose mean Kane energy is 1 eV or more lies 1.85 eV higher.", "Direct absorption that is under 1 per μm, but can still matter in a thick piece, begins at the least direct gap of 2.42 eV.", "Some polarisation reaches 1 per μm at 2.93 eV, and at 3.19 eV all of them do, a spread of 0.26 eV. By axis, it is first reached at 2.99 eV along a, 3.09 eV along b and 2.93 eV along c.", "Up to 9 eV, the mean ε₂, smoothed by 0.1 eV, has peaks of 4.7 at 4.3 eV, 5.5 at 5.5 eV and 4.9 at 6.4 eV.", "The mean index rises by 0.1239 from 656 to 486 nm, for an Abbe number of 11.1, which doesn't count, since the crystal absorbs at or near those wavelengths.", "Sunlight (AM1.5G) offers 8.0 mA/cm² above the band gap of 2.37 eV, of which a film 500 nm thick on a mirror, with no reflection at its front, absorbs 2.5. With only the radiative loss of a perfect absorber with that gap, a film's efficiency would be 4.6%. That is as uncertain as the absorption near the edge.", "The shift exceeds the gap that it corrects, so the strength of the absorption near the edge is uncertain. Where that absorption is strong, the index is uncertain too, even at long wavelengths. In a magnet one shift for all transitions is crude, and those within an ion's own shell, which colour many such crystals, are missing. With uranium, spin–orbit coupling could lower the edge by anything from almost nothing to about 1.2 eV, and no value from this spectrum is corrected for that. If p, d or f levels of uranium form a band edge, spin–orbit coupling mixes them, which can brighten a weak or forbidden transition, though not one that parity forbids, and can shrink the spread between polarisations. r²SCAN+rVV10 misplaces the f levels of uranium, so the transitions from or to them are unreliable."]}, "run_times": {"this_property": ["HSE06 single point with band energies, 2 runs (28 atoms, 18 k-points, bands at 7 k-points, spin-polarised): 11 to 18 min each on 32 vCPUs (Intel Xeon).", "PBEsol+U single point, 2 runs (28 atoms, 4 k-points, spin-polarised): 34 to 93 s each on 4 vCPUs (Intel Xeon).", "PBEsol+U search for the lowest filling of the orbitals (28 atoms, 4 k-points, spin-polarised, light settings): 57 s on 4 vCPUs (Intel Xeon).", "r²SCAN+rVV10 single point with independent-particle optics, 2 runs (28 atoms, 64 k-points, spin-polarised): 1.9 min (1 k-point for the optics, 110 empty bands) and 38 min (195 empty bands, k·p interpolation between the k-points) on 16 vCPUs (Intel Xeon).", "Together these used 27 vCPU-hours."]}}